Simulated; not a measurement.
{"formula": "CaBiCuS3", "space_group": "P2_1/m", "property": "dielectric response", "method": {"name": "r²SCAN perturbation theory, at 0 K", "program": "dft", "known_error": "In our tests of r²SCAN on salts of Pb or Bi, without spin–orbit coupling, the static permittivity was typically 17% from the measured one and up to 68% (12 crystals), and no electronic permittivity under 10 was compared with a measurement."}, "notes": ["Our six compounds of Cu had electronic permittivities 15 to 38% too high.", "The indices and the reflectance, at normal incidence, hold well below the gap and above the vibrations, and the polarisability is by Clausius and Mossotti's relation. A single permittivity is a mean over directions, and the single index and the reflectance follow from the mean electronic permittivity. The principal indices are listed lowest first, and the birefringence is their spread.", "Tensors have x along a and y in the plane of a and b, and a Born tensor is that of the atom at its site's listed position, with a row for each direction of the field. An element's sites are numbered in the structure's order.", "The listed frequencies are harmonic, at Γ and transverse, with each degenerate set given once. Stability away from Γ wasn't calculated.", "The remaining notes are on the crystal's structure and ground state.", "r²SCAN puts Cu's and Ag's filled d levels too high, so such a compound's gap is typically 0.6 to 1.1 eV too narrow, and can close.", "With spin–orbit coupling a gap in r²SCAN is usually too narrow, so it needn't be nearer the real one than the gap without."], "caution": "Some of these results are doubtful; see the notes after them.", "structure": {"cell": {"a": 8.256, "b": 3.881, "c": 8.512, "beta": 101.06}, "sites": [["Ca", "2e", 0.1717, 0.25, 0.2329], ["Bi", "2e", 0.6644, 0.25, 0.1734], ["Cu", "2e", 0.0818, 0.25, 0.5799], ["S", "2e", 0.099, 0.25, 0.8647], ["S", "2e", 0.5873, 0.25, 0.8367], ["S", "2e", 0.789, 0.25, 0.5041]], "relaxed_in": "r²SCAN", "starting_structure": "a calculated one from the Alexandria database"}, "values": {"static_permittivity": 32.9, "electronic_permittivity": 7.94, "ionic_permittivity": 25.0, "refractive_index": 2.82, "principal_refractive_indices": [2.572, 2.899, 2.965], "birefringence": 0.393, "reflectance_below_the_gap": 0.227, "electronic_polarisability_Å3_per_formula_unit": 22.3, "static_permittivity_tensor": [[24.7, 0, 8.0], [0, 43.6, 0], [8.0, 0, 30.4]], "electronic_permittivity_tensor": [[7.32, 0, 1.02], [0, 8.4, 0], [1.02, 0, 8.09]], "born_charges_e": [{"site": "Ca", "mean": 3.05, "tensor": [[3.23, 0, -0.58], [0, 2.81, 0], [-0.72, 0, 3.12]]}, {"site": "Bi", "mean": 4.84, "tensor": [[4.05, 0, 1.95], [0, 5.68, 0], [1.71, 0, 4.81]]}, {"site": "Cu", "mean": 0.54, "tensor": [[0.38, 0, 0.13], [0, 0.8, 0], [0.05, 0, 0.43]]}, {"site": "S1", "mean": -2.99, "tensor": [[-3.08, 0, -0.43], [0, -3.6, 0], [-0.31, 0, -2.28]]}, {"site": "S2", "mean": -3.08, "tensor": [[-3.23, 0, -0.58], [0, -3.53, 0], [-0.31, 0, -2.49]]}, {"site": "S3", "mean": -2.36, "tensor": [[-1.35, 0, -0.5], [0, -2.16, 0], [-0.42, 0, -3.58]]}], "infrared_active_frequencies_cm-1": [50, 60, 82, 82, 115, 144, 145, 161, 164, 199, 206, 208, 215, 258, 274], "permittivity_that_each_adds": [0.39, 0.21, 6.93, 0.36, 3.65, 1.33, 4.82, 3.68, 3.01, 0.08, 0.28, 0.09, 0.05, 0.06, 0.05], "other_optical_frequencies_cm-1": [46, 46, 77, 90, 95, 112, 117, 148, 149, 161, 171, 204, 208, 217, 218, 236, 269, 284], "highest_polar_longitudinal_frequency_cm-1": 289}, "ground_state": {"method": "r²SCAN", "program": "dft", "energy_above_hull_meV_per_atom": 57, "magnetic_order": "none"}, "notes_on_the_results": {"notes": ["The k-mesh may be coarse for the vibrations. It wasn't refined further, since a small error in their forces would change the static permittivity by under 4%.", "The least direct gap is only 1.34 eV in r²SCAN, whose gaps are usually too narrow, and spin–orbit coupling is left out, so the electronic permittivity and the figures that follow from it may be far off.", "Of the 25.0 that the ions add to the mean permittivity, 6.93 comes from the vibration at 82 cm⁻¹ (kinetic energy 43% S, 26% Ca and 22% Bi), 4.82 from that at 145 cm⁻¹ (59% Ca and 39% S) and 3.68 from that at 161 cm⁻¹ (65% Ca and 34% S). The lowest vibration that adds 0.1 or more is at 50 cm⁻¹ (62% Cu, 26% Bi and 11% S), and adds 0.39. The polar vibrations' mean frequency, weighted by what each adds and taken over inverse squares, is 108 cm⁻¹.", "The lowest optical vibration's kinetic energy is 96% Bi, and the highest one's 97% S.", "Spin–orbit coupling more than halves the gap in r²SCAN, so these values, which leave it out, may be far off.", "The structure's symmetry forbids piezoelectricity."]}, "run_times": {"this_property": ["r²SCAN DFPT Γ-point phonons, permittivity and Born charges with their ground state (12 atoms, 80 k-points, further k-points of its own for the field's response): 1.8 min on 16 vCPUs (Intel Xeon)."]}}